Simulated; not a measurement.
{"formula": "BaSrAs2", "space_group": "P-62m", "property": "effective masses", "method": {"name": "r²SCAN+rVV10 without spin–orbit coupling or phonons, as the bare bands' conductivity masses, averaged over each edge's carriers at 300 K", "program": "The DFT code and BoltzTraP2 26.3.1"}, "notes": ["A carrier's mass is the harmonic mean over directions.", "The distance to the next band is the least at one k-point, among the states within 0.1 eV of the edge.", "Spin–orbit coupling splits a degenerate valence top, and can make the holes' density-of-states mass lighter."], "caution": "Some of these results are doubtful; see the notes after them.", "structure": {"cell": {"a": 8.555, "c": 6.297}, "sites": [["Ba", "3f", 0.3098, 0, 0], ["Sr", "3g", 0.6481, 0, 0.5], ["As", "2e", 0, 0, 0.3056], ["As", "4h", "1/3", "2/3", 0.2092]], "relaxed_in": "r²SCAN+rVV10", "starting_structure": "a calculated one from the Open Quantum Materials Database"}, "values": {"electron_mass_mₑ": 0.22, "electron_masses_by_direction_mₑ": {"in the ab plane": 0.91, "along c": 0.086}, "electron_density_of_states_mass_mₑ": 0.39, "effective_density_of_conduction_states_at_300_K_per_cm3": 6.1e+18, "conduction_bottom_at": "A", "distance_to_the_next_conduction_band_eV": 0.51, "hole_mass_mₑ": 0.88, "hole_masses_by_direction_mₑ": {"in the ab plane": 1.4, "along c": 0.51}, "hole_density_of_states_mass_mₑ": 1.4, "effective_density_of_valence_states_at_300_K_per_cm3": 4.2e+19, "valence_top_at": "Γ", "distance_to_the_next_valence_band_eV": 0.0}, "ground_state": {"method": "r²SCAN+rVV10", "program": "dft", "energy_above_hull_meV_per_atom": 41, "magnetic_order": "none"}, "notes_on_the_results": {"notes": ["Two bands meet at the valence top.", "The gap of these bands, 0.31 eV, is well under HSE06's with spin–orbit coupling, 0.58, so a light band's mass is probably too light.", "The remaining notes are on the crystal's structure and ground state.", "Another structure of this formula, one from OQMD in space group P-62m too but with its atoms arranged differently, lies 38 meV per atom below the crystal.", "In r²SCAN+rVV10, a gap as narrow as this crystal's is often half the real one, or less."], "on_the_method": {"known_error": "These bands' gap is far from HSE06's, which our tests don't cover, and a light band's mass can then be off by a factor of two or more."}}, "run_times": {"this_property": ["r²SCAN+rVV10 single point with band energies (12 atoms, 80 k-points, bands at 20 k-points): 26 s on 4 vCPUs (AMD EPYC).", "r²SCAN+rVV10 single point with band energies, 5 runs (12 atoms, 80 k-points): from 29 s (bands at 162 k-points) to 47 s (bands at 320 k-points) on 16 vCPUs (AMD EPYC), summing to 3.1 min.", "BoltzTraP2, band interpolation and Boltzmann transport (12 atoms, 6 bands, 436 irreducible k-points): 17 s on 4 vCPUs (AMD EPYC).", "Together these used 52 vCPU-minutes."]}}